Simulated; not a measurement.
{"formula": "Rb7GdFe6O2(PO4)8", "space_group": "P-1", "property": "band gap", "method": {"name": "HSE06, without phonons or spin–orbit coupling", "program": "dft", "known_error": "In our tests on 44 magnetic insulators of 3d metals, HSE06 missed the measured gap, mostly an edge of absorption, by 0.7 eV on average, and was usually too wide."}, "notes": ["Excitations within a partly filled d shell can absorb light far below this gap.", "HSE06 with spin–orbit coupling isn't set up here for magnets.", "Coordinates of k are in the reciprocal axes of the conventional cell.", "The remaining notes are on the crystal's structure and ground state.", "r²SCAN+U can choose the wrong magnetic order, or give one to a crystal that really has none."], "caution": "The crystal's structure or ground state is in some doubt; see the notes after the results.", "structure": {"cell": {"a": 9.302, "b": 9.922, "c": 10.036, "alpha": 91.93, "beta": 94.23, "gamma": 115.96}, "sites": [["Rb", "1a", 0, 0, 0], ["Rb", "2i", 0.1271, 0.9767, 0.3752], ["Rb", "2i", 0.1827, 0.44, 0.9054], ["Rb", "2i", 0.4248, 0.7911, 0.6578], ["Gd", "1g", 0, 0.5, 0.5], ["Fe", "2i", 0.3359, 0.0935, 0.754], ["Fe", "2i", 0.3426, 0.422, 0.2776], ["Fe", "2i", 0.3448, 0.8933, 0.0325], ["P", "2i", 0.0593, 0.7576, 0.7795], ["P", "2i", 0.2902, 0.3326, 0.572], ["P", "2i", 0.3029, 0.7319, 0.3053], ["P", "2i", 0.4088, 0.2309, 0.0382], ["O", "2i", 0.0789, 0.6273, 0.7104], ["O", "2i", 0.1159, 0.2674, 0.2247], ["O", "2i", 0.126, 0.7837, 0.9286], ["O", "2i", 0.1504, 0.9021, 0.705], ["O", "2i", 0.1636, 0.392, 0.5536], ["O", "2i", 0.2046, 0.7099, 0.4255], ["O", "2i", 0.215, 0.1754, 0.6268], ["O", "2i", 0.2403, 0.8036, 0.1968], ["O", "2i", 0.2842, 0.5793, 0.2465], ["O", "2i", 0.3155, 0.2167, 0.8993], ["O", "2i", 0.3206, 0.0849, 0.1081], ["O", "2i", 0.3455, 0.3122, 0.4335], ["O", "2i", 0.4067, 0.3651, 0.1174], ["O", "2i", 0.414, 0.7331, 0.9712], ["O", "2i", 0.4327, 0.0075, 0.8764], ["O", "2i", 0.4297, 0.4415, 0.6695], ["O", "2i", 0.4816, 0.8366, 0.3546]], "relaxed_in": "r²SCAN+U (U = 2.5 eV on Fe)", "starting_structure": "a calculated one from the Materials Project"}, "values": {"band_gap_eV": 3.71, "gap_type": "direct", "valence_top_at": "zone-boundary point k = (0, 0.5, 0)", "conduction_bottom_at": "zone-boundary point k = (0, 0.5, 0)", "least_direct_gap_eV": 3.71, "band_gap_with_spin_orbit_eV": null, "sizes_of_the_largest_moments_within_atomic_spheres_μB": {"Gd": 6.86, "Fe": 4.03, "O": 0.1}}, "ground_state": {"method": "r²SCAN+U", "program": "dft", "energy_above_hull_meV_per_atom": 0, "band_gap_eV": 2.6, "magnetic_order": "ferrimagnetic", "kind_of_order_is_decided_in_this_method": false}, "notes_on_the_results": {"notes": ["Both edges belong to the majority spin.", "The valence bands are as high at the zone-boundary point k = (0.5, 0, 0), to within 0.01 eV.", "The conduction bands are as low at the zone-boundary point k = (0.5, −0.5, 0), to within 0.01 eV.", "The remaining notes are on the crystal's structure and ground state.", "The magnetic order is undecided, since the lowest states are too close to rank with confidence."]}, "run_times": {"this_property": ["HSE06 single point with band energies (56 atoms, 8 k-points, bands at 4 k-points, spin-polarised): 1.9 min on 32 vCPUs (AMD EPYC)."]}}